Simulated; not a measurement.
{"material": "monolayer Bi₂Se₃ on Ru(10-11)", "family": "contacts to monolayer semiconductors", "design": {"channel": "Bi2Se3", "contact": "Ru", "face": "(10-11)"}, "system": "monolayer Bi₂Se₃ on Ru(10-11)", "channel": "Bi₂Se₃", "contact": "Ru", "contact_structure": "hcp", "contact_face": "(10-11)", "method": "One unstrained sheet on a slab of the contact, relaxed in r²SCAN+rVV10 by our DFT code, with 0.1 eV of Gaussian smearing, from a structure that the learned potential PET-MAD had chosen and relaxed. The Fermi level and the electrostatic potential are from r²SCAN+rVV10 single points in our DFT code. The work of separation is from r²SCAN+rVV10 single points on the whole and its two parts, in our DFT code. The free sheet's HSE06 band edges, from our DFT code, with spin–orbit shifts from HSE06 runs with and without the coupling in our DFT code, are placed by the electrostatic potential at the sheet's innermost atoms. The values are the cells' weighted mean. The check against measurements used spin–orbit shifts from r²SCAN+rVV10 in VASP, and wasn't repeated with the shifts that are used here.", "check_against_measurements": {"summary": "Against published spectra of 18 monolayers on clean conductors (such as those of Bruix et al.), hole barriers were 0.20 eV off (root mean square, and 0.64 at worst), and the change from one channel to another 0.13 eV off, while three monolayer transistors' electron barriers (Xing et al. and Liu et al.) were 0.16 to 0.63 eV under the calculated ones. The change from one contact to another is much less sure: in those spectra it was 0.23 eV off, no better than predicting no change (0.20), and in devices, mostly of thicker flakes that were calculated as one sheet, it was 0.34 eV off against 0.42, a gain that rests on one laboratory's series, with only 5 of 14 large calculated changes measured at half their size or more. One more measured contact gave no result, as its relaxation didn't settle. A later comparison, with one spectrum each of MoSSe, WSSe, PtTe₂, phosphorene, arsenene and PbI₂ (such as that of Sakano et al.), was worse: their hole barriers were 0.38 eV off (0.73 for phosphorene), and a change of channel 0.41 eV, against 0.73 for predicting none. Beyond those, only the dichalcogenides of Mo and W, PtSe₂, InSe and GaSe were compared. The other properties, the metallic compounds and most of the other contacts weren't.", "properties": {"electron barrier": {"bar": "missed, with an error of 0.23 eV in a change of contact in spectra, against 0.20 for predicting no change, though it met the bar in devices and, over all the spectra, for a change of channel", "least_change_taken_as_resolved": "0.45 eV"}, "hole barrier": {"bar": "missed, with an error of 0.23 eV in a change of contact in spectra, against 0.20 for predicting no change, though it met the bar in devices and, over all the spectra, for a change of channel", "least_change_taken_as_resolved": "0.45 eV"}}, "failed": {"a barrier's change between two contacts, against spectra": "an error in a change of 0.23 eV, against a bar of 0.40 and 0.20 for predicting no change, though it beat that against devices"}}, "limits": "This is an ideal, clean and static contact to an undoped sheet, unlike a metal that is evaporated straight onto one. The free sheet's edges are moved rigidly, which leaves out the contact's screening of the gap and the mixing of their states. Barriers read from transistors can be far lower. Only pure Fe, Co and Ni have spin, and no charge density wave is looked for, though a contact's free top layer can relax into one. The sheet can shift one thin slab's work function by up to about 0.3 eV.", "caution": "Some of these results are doubtful; see the notes after them.", "definitions": "The electron barrier is the sheet's conduction edge less the Fermi level, and the hole barrier the Fermi level less its valence edge. The spacing is between the two facing planes of atoms. The work of separation parts the two without letting either relax.", "free_sheet": {"structure": "quintuple layer", "lattice_A": [4.129, 4.129], "ionisation_energy_eV": 6.283, "electron_affinity_eV": 5.511}, "values": {"electron_barrier_eV": -0.711, "hole_barrier_eV": 1.483, "work_function_of_slab_underside_eV": 5.068, "vacuum_level_change_on_adding_sheet_eV": -0.142, "rigid_work_of_separation_J_per_m2": 3.621, "spacing_between_outer_planes_A": 1.757}, "cells": [{"contact_thickness": "10 planes", "contact_strains": [0.013, -0.0249], "area_A2": 103.38, "weight": 0.5, "values": {"electron_barrier_eV": -0.767, "hole_barrier_eV": 1.539, "work_function_of_slab_underside_eV": 5.074, "vacuum_level_change_on_adding_sheet_eV": -0.189, "rigid_work_of_separation_J_per_m2": 3.685, "spacing_between_outer_planes_A": 1.73}, "largest_force_eV_per_A": 0.02, "structure_from_learned_potential": {"cell_A": [[-2.065, 10.729, 0.0], [-8.259, -7.152, 0.0], [0.0, 0.0, 31.816]], "symbols": ["Bi", "Bi", "Se", "Se", "Se", "Bi", "Bi", "Se", "Se", "Se", "Bi", "Bi", "Se", "Se", "Se", "Bi", "Bi", "Se", "Se", "Se", "Bi", "Bi", "Se", "Se", "Se", "Bi", "Bi", "Se", "Se", "Se", "Bi", "Bi", "Se", "Se", "Se", "Ru", "Ru", "Ru", "Ru", "Ru", "Ru", "Ru", "Ru", "Ru", "Ru", "Ru", "Ru", "Ru", "Ru", "Ru", "Ru", "Ru", "Ru", "Ru", "Ru", "Ru", "Ru", "Ru", "Ru", "Ru", "Ru", "Ru", "Ru", "Ru", "Ru", "Ru", "Ru", "Ru", "Ru", "Ru", "Ru", "Ru", "Ru", "Ru", "Ru", "Ru", "Ru", "Ru", "Ru", "Ru", "Ru", "Ru", "Ru", "Ru", "Ru", "Ru", "Ru", "Ru", "Ru", "Ru", "Ru", "Ru", "Ru", "Ru", "Ru", "Ru", "Ru", "Ru", "Ru", "Ru", "Ru", "Ru", "Ru", "Ru", "Ru", "Ru", "Ru", "Ru", "Ru", "Ru", "Ru", "Ru", "Ru", "Ru", "Ru"], "positions_A": [[-11.35, 0.778, 23.2], [-9.437, 2.045, 19.477], [-11.499, 3.234, 20.894], [-11.256, 0.777, 17.33], [-9.359, 1.917, 24.75], [-13.421, 4.474, 23.299], [-11.339, 5.738, 19.459], [-13.426, 6.72, 21.392], [-13.178, 5.091, 17.176], [-11.304, 5.598, 24.783], [-9.331, 4.333, 23.178], [-6.989, 5.54, 19.478], [-9.229, 6.672, 21.172], [-9.544, 4.353, 17.703], [-7.306, 5.417, 24.748], [-11.352, 7.927, 23.105], [-9.079, 9.603, 19.488], [-11.258, 10.276, 21.129], [-10.982, 8.234, 17.374], [-9.261, 9.118, 24.766], [-5.138, 4.354, 23.09], [-3.896, 5.084, 17.584], [-5.204, 6.664, 21.18], [-6.186, 3.267, 17.041], [-3.094, 5.57, 24.673], [-7.147, 7.802, 23.234], [-6.103, 9.44, 17.505], [-7.129, 10.23, 21.387], [-8.095, 7.281, 16.989], [-5.117, 8.979, 24.753], [-9.255, 11.41, 23.277], [-7.351, 12.115, 19.298], [-9.227, 13.91, 21.069], [-10.22, 11.684, 16.929], [-7.181, 12.69, 24.816], [-2.136, 4.536, 15.466], [-4.204, 2.798, 15.584], [-0.052, 0.072, 15.452], [-6.2, 0.933, 15.493], [-2.12, -1.704, 15.506], [-8.326, -0.917, 15.485], [-4.122, -3.517, 15.494], [-6.288, -5.353, 15.518], [-3.78, 6.482, 15.13], [-5.853, 4.716, 15.135], [-1.717, 1.986, 15.101], [-7.894, 2.879, 15.195], [-3.77, 0.219, 15.176], [-1.731, 8.256, 15.21], [-5.831, -1.595, 15.211], [-7.942, -3.404, 15.192], [-1.75, 6.193, 13.489], [-3.815, 4.405, 13.489], [-7.944, -5.43, 13.489], [-5.879, 2.617, 13.489], [-1.75, -0.066, 13.489], [-7.944, 0.828, 13.489], [-3.815, -1.854, 13.489], [-5.879, -3.642, 13.489], [-3.418, 8.119, 13.118], [-5.483, 6.331, 13.118], [-1.353, 3.649, 13.118], [-7.548, 4.543, 13.118], [-3.418, 1.861, 13.118], [-9.612, 2.755, 13.118], [-5.483, 0.072, 13.118], [-7.548, -1.716, 13.118], [-9.694, 0.763, 11.392], [-3.5, 6.127, 11.392], [-7.629, -3.707, 11.392], [-5.564, 4.339, 11.392], [-1.435, 1.657, 11.392], [-7.629, 2.551, 11.392], [-3.5, -0.131, 11.392], [-5.564, -1.919, 11.392], [-1.038, -0.887, 11.054], [-3.103, -2.675, 11.054], [-1.038, 5.371, 11.054], [-5.168, -4.463, 11.054], [-3.103, 3.583, 11.054], [-7.233, -6.251, 11.054], [-5.168, 1.795, 11.054], [-7.233, 0.007, 11.054], [-9.379, 2.486, 9.298], [-3.185, 7.85, 9.298], [-7.314, -1.985, 9.298], [-5.25, 6.062, 9.298], [-1.12, 3.38, 9.298], [-7.314, 4.274, 9.298], [-3.185, 1.591, 9.298], [-5.25, -0.197, 9.298], [-0.724, 0.836, 8.984], [-2.788, -0.953, 8.984], [-8.982, -0.059, 8.984], [-4.853, -2.741, 8.984], [-2.788, 5.306, 8.984], [-6.918, -4.529, 8.984], [-4.853, 3.518, 8.984], [-6.918, 1.73, 8.984], [-9.064, 4.208, 7.283], [-2.87, 9.572, 7.283], [-7.0, -0.262, 7.283], [-4.935, 7.784, 7.283], [-9.064, -2.05, 7.283], [-7.0, 5.996, 7.283], [-2.87, 3.314, 7.283], [-4.935, 1.526, 7.283], [-8.668, -4.594, 7.0], [-2.473, 0.77, 7.0], [-8.668, 1.664, 7.0], [-4.538, -1.018, 7.0], [-2.473, 7.028, 7.0], [-6.603, -2.806, 7.0], [-4.538, 5.24, 7.0], [-6.603, 3.452, 7.0]]}, "structure_after_dft": {"cell_A": [[-2.065, 10.729, 0.0], [-8.259, -7.152, 0.0], [0.0, 0.0, 31.816]], "symbols": ["Bi", "Bi", "Se", "Se", "Se", "Bi", "Bi", "Se", "Se", "Se", "Bi", "Bi", "Se", "Se", "Se", "Bi", "Bi", "Se", "Se", "Se", "Bi", "Bi", "Se", "Se", "Se", "Bi", "Bi", "Se", "Se", "Se", "Bi", "Bi", "Se", "Se", "Se", "Ru", "Ru", "Ru", "Ru", "Ru", "Ru", "Ru", "Ru", "Ru", "Ru", "Ru", "Ru", "Ru", "Ru", "Ru", "Ru", "Ru", "Ru", "Ru", "Ru", "Ru", "Ru", "Ru", "Ru", "Ru", "Ru", "Ru", "Ru", "Ru", "Ru", "Ru", "Ru", "Ru", "Ru", "Ru", "Ru", "Ru", "Ru", "Ru", "Ru", "Ru", "Ru", "Ru", "Ru", "Ru", "Ru", "Ru", "Ru", "Ru", "Ru", "Ru", "Ru", "Ru", "Ru", "Ru", "Ru", "Ru", "Ru", "Ru", "Ru", "Ru", "Ru", "Ru", "Ru", "Ru", "Ru", "Ru", "Ru", "Ru", "Ru", "Ru", "Ru", "Ru", "Ru", "Ru", "Ru", "Ru", "Ru", "Ru", "Ru"], "positions_A": [[-11.275, 0.964, 23.145], [-9.549, 2.152, 19.394], [-11.429, 3.436, 20.966], [-11.276, 0.844, 17.422], [-9.241, 2.108, 24.631], [-13.331, 4.663, 23.201], [-11.233, 5.922, 19.38], [-13.315, 6.9, 21.294], [-13.211, 5.076, 17.26], [-11.186, 5.709, 24.672], [-9.267, 4.527, 23.027], [-6.718, 5.658, 19.305], [-9.214, 6.908, 21.17], [-9.506, 4.387, 17.648], [-7.209, 5.59, 24.65], [-11.234, 8.104, 23.003], [-8.963, 9.821, 19.406], [-11.158, 10.4, 21.078], [-11.012, 8.22, 17.37], [-9.179, 9.324, 24.695], [-5.046, 4.579, 23.017], [-3.97, 5.104, 17.503], [-5.119, 6.9, 21.137], [-6.168, 3.066, 16.967], [-3.056, 5.768, 24.609], [-7.086, 7.973, 23.172], [-6.061, 9.387, 17.475], [-7.004, 10.349, 21.334], [-8.108, 7.296, 16.984], [-5.034, 9.202, 24.674], [-9.169, 11.588, 23.172], [-7.338, 12.438, 19.474], [-9.155, 14.079, 20.95], [-10.26, 11.681, 16.934], [-7.124, 12.895, 24.696], [-2.096, 4.518, 15.417], [-4.144, 2.785, 15.577], [-0.044, 0.046, 15.445], [-6.214, 0.925, 15.512], [-2.087, -1.723, 15.497], [-8.31, -0.928, 15.48], [-4.122, -3.535, 15.511], [-6.278, -5.365, 15.531], [-3.785, 6.458, 15.12], [-5.82, 4.697, 15.149], [-1.705, 1.966, 15.126], [-7.908, 2.859, 15.182], [-3.758, 0.219, 15.164], [-1.746, 8.206, 15.214], [-5.802, -1.59, 15.218], [-7.932, -3.423, 15.169], [-1.75, 6.193, 13.502], [-3.815, 4.405, 13.502], [-7.944, -5.43, 13.502], [-5.879, 2.617, 13.502], [-1.75, -0.066, 13.502], [-7.944, 0.828, 13.502], [-3.815, -1.854, 13.502], [-5.879, -3.642, 13.502], [-3.418, 8.119, 13.121], [-5.483, 6.331, 13.121], [-1.353, 3.649, 13.121], [-7.548, 4.543, 13.121], [-3.418, 1.861, 13.121], [-9.612, 2.755, 13.121], [-5.483, 0.072, 13.121], [-7.548, -1.716, 13.121], [-9.694, 0.763, 11.415], [-3.5, 6.127, 11.415], [-7.629, -3.707, 11.415], [-5.564, 4.339, 11.415], [-1.435, 1.657, 11.415], [-7.629, 2.551, 11.415], [-3.5, -0.131, 11.415], [-5.564, -1.919, 11.415], [-1.038, -0.887, 11.075], [-3.103, -2.675, 11.075], [-1.038, 5.371, 11.075], [-5.168, -4.463, 11.075], [-3.103, 3.583, 11.075], [-7.233, -6.251, 11.075], [-5.168, 1.795, 11.075], [-7.233, 0.007, 11.075], [-9.379, 2.486, 9.335], [-3.185, 7.85, 9.335], [-7.314, -1.985, 9.335], [-5.25, 6.062, 9.335], [-1.12, 3.38, 9.335], [-7.314, 4.274, 9.335], [-3.185, 1.591, 9.335], [-5.25, -0.197, 9.335], [-0.724, 0.836, 9.007], [-2.788, -0.953, 9.007], [-8.982, -0.059, 9.007], [-4.853, -2.741, 9.007], [-2.788, 5.306, 9.007], [-6.918, -4.529, 9.007], [-4.853, 3.518, 9.007], [-6.918, 1.73, 9.007], [-9.064, 4.208, 7.341], [-2.87, 9.572, 7.341], [-7.0, -0.262, 7.341], [-4.935, 7.784, 7.341], [-9.064, -2.05, 7.341], [-7.0, 5.996, 7.341], [-2.87, 3.314, 7.341], [-4.935, 1.526, 7.341], [-8.668, -4.594, 7.051], [-2.473, 0.77, 7.051], [-8.668, 1.664, 7.051], [-4.538, -1.018, 7.051], [-2.473, 7.028, 7.051], [-6.603, -2.806, 7.051], [-4.538, 5.24, 7.051], [-6.603, 3.452, 7.051]]}}, {"contact_thickness": "12 planes", "contact_strains": [0.013, -0.0249], "area_A2": 103.38, "weight": 0.5, "values": {"electron_barrier_eV": -0.655, "hole_barrier_eV": 1.427, "work_function_of_slab_underside_eV": 5.061, "vacuum_level_change_on_adding_sheet_eV": -0.094, "rigid_work_of_separation_J_per_m2": 3.558, "spacing_between_outer_planes_A": 1.785}, "largest_force_eV_per_A": 0.035, "structure_from_learned_potential": {"cell_A": [[-2.065, 10.729, 0.0], [-8.259, -7.152, 0.0], [0.0, 0.0, 33.91]], "symbols": ["Bi", "Bi", "Se", "Se", "Se", "Bi", "Bi", "Se", "Se", "Se", "Bi", "Bi", "Se", "Se", "Se", "Bi", "Bi", "Se", "Se", "Se", "Bi", "Bi", "Se", "Se", "Se", "Bi", "Bi", "Se", "Se", "Se", "Bi", "Bi", "Se", "Se", "Se", "Ru", "Ru", "Ru", "Ru", "Ru", "Ru", "Ru", "Ru", "Ru", "Ru", "Ru", "Ru", "Ru", "Ru", "Ru", "Ru", "Ru", "Ru", "Ru", "Ru", "Ru", "Ru", "Ru", "Ru", "Ru", "Ru", "Ru", "Ru", "Ru", "Ru", "Ru", "Ru", "Ru", "Ru", "Ru", "Ru", "Ru", "Ru", "Ru", "Ru", "Ru", "Ru", "Ru", "Ru", "Ru", "Ru", "Ru", "Ru", "Ru", "Ru", "Ru", "Ru", "Ru", "Ru", "Ru", "Ru", "Ru", "Ru", "Ru", "Ru", "Ru", "Ru", "Ru", "Ru", "Ru", "Ru", "Ru", "Ru", "Ru", "Ru", "Ru", "Ru", "Ru", "Ru", "Ru", "Ru", "Ru", "Ru", "Ru", "Ru", "Ru", "Ru", "Ru", "Ru", "Ru", "Ru", "Ru", "Ru", "Ru", "Ru", "Ru", "Ru", "Ru", "Ru", "Ru", "Ru"], "positions_A": [[-9.278, 1.531, 25.398], [-7.178, 2.846, 21.596], [-9.266, 3.875, 23.031], [-8.068, 1.242, 19.049], [-7.172, 2.761, 26.827], [-11.396, 5.097, 25.362], [-9.336, 6.249, 21.364], [-11.469, 7.399, 23.504], [-11.263, 5.1, 19.524], [-9.295, 6.282, 26.789], [-7.21, 5.09, 25.306], [-4.506, 6.416, 21.42], [-7.246, 7.509, 23.25], [-7.354, 5.157, 19.829], [-5.27, 6.295, 26.882], [-9.241, 8.717, 25.226], [-7.209, 9.89, 21.677], [-9.31, 11.064, 23.27], [-9.041, 8.499, 19.261], [-7.307, 9.902, 26.799], [-3.078, 5.144, 25.363], [-1.552, 5.697, 20.193], [-3.059, 7.474, 23.524], [-4.196, 4.672, 18.97], [-1.018, 6.324, 26.873], [-5.102, 8.637, 25.233], [-2.608, 9.17, 19.851], [-5.169, 10.995, 23.212], [-5.56, 8.382, 19.59], [-3.094, 9.749, 26.91], [-7.184, 12.189, 25.166], [-4.85, 13.677, 21.435], [-7.15, 14.638, 23.214], [-6.578, 11.79, 19.383], [-5.125, 13.307, 26.876], [-2.1, 4.562, 17.611], [-4.179, 2.71, 17.538], [-0.056, 0.088, 17.614], [-6.187, 0.975, 17.542], [-2.127, -1.736, 17.61], [-8.33, -0.835, 17.655], [-4.19, -3.515, 17.539], [-6.231, -5.322, 17.527], [-3.798, 6.465, 17.194], [-5.869, 4.677, 17.169], [-1.7, 2.017, 17.219], [-7.928, 2.896, 17.193], [-3.752, 0.18, 17.199], [-1.736, 8.252, 17.256], [-5.833, -1.596, 17.181], [-7.898, -3.385, 17.224], [-1.75, 6.193, 15.546], [-3.815, 4.405, 15.546], [-7.944, -5.43, 15.546], [-5.879, 2.617, 15.546], [-1.75, -0.066, 15.546], [-7.944, 0.828, 15.546], [-3.815, -1.854, 15.546], [-5.879, -3.642, 15.546], [-3.418, 8.119, 15.199], [-5.483, 6.331, 15.199], [-1.353, 3.649, 15.199], [-7.548, 4.543, 15.199], [-3.418, 1.861, 15.199], [-9.612, 2.755, 15.199], [-5.483, 0.072, 15.199], [-7.548, -1.716, 15.199], [-9.694, 0.763, 13.459], [-3.5, 6.127, 13.459], [-7.629, -3.707, 13.459], [-5.564, 4.339, 13.459], [-1.435, 1.657, 13.459], [-7.629, 2.551, 13.459], [-3.5, -0.131, 13.459], [-5.564, -1.919, 13.459], [-1.038, -0.887, 13.11], [-3.103, -2.675, 13.11], [-1.038, 5.371, 13.11], [-5.168, -4.463, 13.11], [-3.103, 3.583, 13.11], [-7.233, -6.251, 13.11], [-5.168, 1.795, 13.11], [-7.233, 0.007, 13.11], [-9.379, 2.486, 11.398], [-3.185, 7.85, 11.398], [-7.314, -1.985, 11.398], [-5.25, 6.062, 11.398], [-1.12, 3.38, 11.398], [-7.314, 4.274, 11.398], [-3.185, 1.591, 11.398], [-5.25, -0.197, 11.398], [-0.724, 0.836, 11.052], [-2.788, -0.953, 11.052], [-8.982, -0.059, 11.052], [-4.853, -2.741, 11.052], [-2.788, 5.306, 11.052], [-6.918, -4.529, 11.052], [-4.853, 3.518, 11.052], [-6.918, 1.73, 11.052], [-9.064, 4.208, 9.295], [-2.87, 9.572, 9.295], [-7.0, -0.262, 9.295], [-4.935, 7.784, 9.295], [-9.064, -2.05, 9.295], [-7.0, 5.996, 9.295], [-2.87, 3.314, 9.295], [-4.935, 1.526, 9.295], [-8.668, -4.594, 8.984], [-2.473, 0.77, 8.984], [-8.668, 1.664, 8.984], [-4.538, -1.018, 8.984], [-2.473, 7.028, 8.984], [-6.603, -2.806, 8.984], [-4.538, 5.24, 8.984], [-6.603, 3.452, 8.984], [-6.685, -4.798, 7.285], [-0.49, 0.566, 7.285], [-6.685, 1.46, 7.285], [-2.555, -1.222, 7.285], [-8.749, -0.328, 7.285], [-4.62, -3.01, 7.285], [-2.555, 5.037, 7.285], [-4.62, 3.248, 7.285], [-8.353, -2.872, 7.0], [-2.158, 2.492, 7.0], [-8.353, 3.386, 7.0], [-4.223, 0.704, 7.0], [-2.158, 8.751, 7.0], [-6.288, -1.084, 7.0], [-4.223, 6.963, 7.0], [-6.288, 5.175, 7.0]]}, "structure_after_dft": {"cell_A": [[-2.065, 10.729, 0.0], [-8.259, -7.152, 0.0], [0.0, 0.0, 33.91]], "symbols": ["Bi", "Bi", "Se", "Se", "Se", "Bi", "Bi", "Se", "Se", "Se", "Bi", "Bi", "Se", "Se", "Se", "Bi", "Bi", "Se", "Se", "Se", "Bi", "Bi", "Se", "Se", "Se", "Bi", "Bi", "Se", "Se", "Se", "Bi", "Bi", "Se", "Se", "Se", "Ru", "Ru", "Ru", "Ru", "Ru", "Ru", "Ru", "Ru", "Ru", "Ru", "Ru", "Ru", "Ru", "Ru", "Ru", "Ru", "Ru", "Ru", "Ru", "Ru", "Ru", "Ru", "Ru", "Ru", "Ru", "Ru", "Ru", "Ru", "Ru", "Ru", "Ru", "Ru", "Ru", "Ru", "Ru", "Ru", "Ru", "Ru", "Ru", "Ru", "Ru", "Ru", "Ru", "Ru", "Ru", "Ru", "Ru", "Ru", "Ru", "Ru", "Ru", "Ru", "Ru", "Ru", "Ru", "Ru", "Ru", "Ru", "Ru", "Ru", "Ru", "Ru", "Ru", "Ru", "Ru", "Ru", "Ru", "Ru", "Ru", "Ru", "Ru", "Ru", "Ru", "Ru", "Ru", "Ru", "Ru", "Ru", "Ru", "Ru", "Ru", "Ru", "Ru", "Ru", "Ru", "Ru", "Ru", "Ru", "Ru", "Ru", "Ru", "Ru", "Ru", "Ru", "Ru", "Ru"], "positions_A": [[-9.331, 1.6, 25.315], [-7.282, 2.88, 21.685], [-9.378, 3.908, 23.053], [-8.054, 1.269, 19.006], [-7.268, 2.781, 26.799], [-11.458, 5.185, 25.289], [-9.528, 6.286, 21.099], [-11.433, 7.516, 23.473], [-11.433, 4.964, 19.505], [-9.4, 6.333, 26.792], [-7.288, 5.104, 25.253], [-4.55, 6.319, 21.427], [-7.307, 7.534, 23.208], [-7.362, 5.196, 19.782], [-5.314, 6.318, 26.79], [-9.273, 8.735, 25.264], [-7.225, 9.884, 21.714], [-9.389, 11.065, 23.212], [-9.017, 8.567, 19.274], [-7.312, 9.901, 26.802], [-3.124, 5.206, 25.289], [-1.556, 5.95, 20.109], [-3.107, 7.52, 23.452], [-4.227, 4.667, 18.923], [-1.09, 6.368, 26.821], [-5.178, 8.686, 25.14], [-2.613, 9.17, 19.807], [-5.236, 11.063, 23.222], [-5.556, 8.383, 19.576], [-3.161, 9.833, 26.796], [-7.25, 12.209, 25.163], [-4.801, 14.092, 21.333], [-7.34, 14.636, 23.324], [-6.602, 11.802, 19.339], [-5.222, 13.378, 26.805], [-2.092, 4.552, 17.626], [-4.181, 2.684, 17.508], [-0.044, 0.064, 17.578], [-6.166, 0.965, 17.511], [-2.121, -1.753, 17.578], [-8.299, -0.85, 17.625], [-4.194, -3.547, 17.537], [-6.247, -5.338, 17.508], [-3.792, 6.448, 17.186], [-5.871, 4.655, 17.156], [-1.686, 2.01, 17.196], [-7.924, 2.884, 17.192], [-3.742, 0.17, 17.18], [-1.716, 8.235, 17.217], [-5.831, -1.625, 17.154], [-7.893, -3.386, 17.219], [-1.75, 6.193, 15.536], [-3.815, 4.405, 15.536], [-7.944, -5.43, 15.536], [-5.879, 2.617, 15.536], [-1.75, -0.066, 15.536], [-7.944, 0.828, 15.536], [-3.815, -1.854, 15.536], [-5.879, -3.642, 15.536], [-3.418, 8.119, 15.188], [-5.483, 6.331, 15.188], [-1.353, 3.649, 15.188], [-7.548, 4.543, 15.188], [-3.418, 1.861, 15.188], [-9.612, 2.755, 15.188], [-5.483, 0.072, 15.188], [-7.548, -1.716, 15.188], [-9.694, 0.763, 13.465], [-3.5, 6.127, 13.465], [-7.629, -3.707, 13.465], [-5.564, 4.339, 13.465], [-1.435, 1.657, 13.465], [-7.629, 2.551, 13.465], [-3.5, -0.131, 13.465], [-5.564, -1.919, 13.465], [-1.038, -0.887, 13.116], [-3.103, -2.675, 13.116], [-1.038, 5.371, 13.116], [-5.168, -4.463, 13.116], [-3.103, 3.583, 13.116], [-7.233, -6.251, 13.116], [-5.168, 1.795, 13.116], [-7.233, 0.007, 13.116], [-9.379, 2.486, 11.415], [-3.185, 7.85, 11.415], [-7.314, -1.985, 11.415], [-5.25, 6.062, 11.415], [-1.12, 3.38, 11.415], [-7.314, 4.274, 11.415], [-3.185, 1.591, 11.415], [-5.25, -0.197, 11.415], [-0.724, 0.836, 11.071], [-2.788, -0.953, 11.071], [-8.982, -0.059, 11.071], [-4.853, -2.741, 11.071], [-2.788, 5.306, 11.071], [-6.918, -4.529, 11.071], [-4.853, 3.518, 11.071], [-6.918, 1.73, 11.071], [-9.064, 4.208, 9.328], [-2.87, 9.572, 9.328], [-7.0, -0.262, 9.328], [-4.935, 7.784, 9.328], [-9.064, -2.05, 9.328], [-7.0, 5.996, 9.328], [-2.87, 3.314, 9.328], [-4.935, 1.526, 9.328], [-8.668, -4.594, 9.003], [-2.473, 0.77, 9.003], [-8.668, 1.664, 9.003], [-4.538, -1.018, 9.003], [-2.473, 7.028, 9.003], [-6.603, -2.806, 9.003], [-4.538, 5.24, 9.003], [-6.603, 3.452, 9.003], [-6.685, -4.798, 7.337], [-0.49, 0.566, 7.337], [-6.685, 1.46, 7.337], [-2.555, -1.222, 7.337], [-8.749, -0.328, 7.337], [-4.62, -3.01, 7.337], [-2.555, 5.037, 7.337], [-4.62, 3.248, 7.337], [-8.353, -2.872, 7.044], [-2.158, 2.492, 7.044], [-8.353, 3.386, 7.044], [-4.223, 0.704, 7.044], [-2.158, 8.751, 7.044], [-6.288, -1.084, 7.044], [-4.223, 6.963, 7.044], [-6.288, 5.175, 7.044]]}}], "notes_on_the_results": {"notes": ["in the first cell, the atoms of the sheet's lowest plane lie from 1.44 to 2.15 Å over the contact's top plane, and the barriers are means over places that differ by up to 0.55 eV", "in the second cell, the atoms of the sheet's lowest plane lie from 1.36 to 2.22 Å over the contact's top plane, and the barriers are means over places that differ by up to 0.31 eV", "in the slab's own method the sheet's conduction edge lies at −0.20 eV from the Fermi level, so with 0.1 eV of smearing electrons enter that band and hold the Fermi level there; the electron barrier uses HSE06's edge with its spin–orbit shift, which lies at −0.51 eV from that one", "a negative electron barrier means that there is none, and its size is overstated, by up to 0.51 eV, since in the slab's own method, which has no spin–orbit coupling, that band begins to fill so much later", "a bond in the sheet has changed by over 10%, so the barriers only say where the free sheet's edges would lie"]}, "run_times": ["starting structure from the learned potential PET-MAD, 2 runs (115 to 131 atoms): 164 to 198 s each on 16 vCPUs (AMD EPYC).", "r²SCAN+rVV10 relaxation in our DFT code, 2 runs (115 to 131 atoms): 1,108 to 1,720 s each on 60 vCPUs (AMD EPYC).", "r²SCAN+rVV10 single point in our DFT code, 2 runs (115 to 131 atoms): 279 to 1,035 s each on 60 vCPUs (AMD EPYC, Intel Xeon).", "r²SCAN+rVV10 single points on the whole and its two parts in our DFT code, 2 runs (115 to 131 atoms): 147 to 284 s each on 60 vCPUs (AMD EPYC).", "HSE06 run on the free sheet of Bi₂Se₃ for its spin–orbit shifts, without the coupling, started from r²SCAN, in our DFT code (5 atoms): 58 s on 16 vCPUs (Intel Xeon).", "HSE06 run on the free sheet of Bi₂Se₃ for its spin–orbit shifts, with the coupling, started from r²SCAN, in our DFT code (5 atoms): 725 s on 16 vCPUs (Intel Xeon)."]}